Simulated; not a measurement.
{"series": "Si3H8* + F* → SiH3SiH2SiH2* + HF* on tetragonal MoSi₂(112)", "what_changes": "the layer that covers the face", "about": "These values are gathered from the members' own records, and the series may have further members that aren't given here. A pair of members is compared in the methods that have both. The methods disagree on it if two put it in opposite orders, each by more than any stated margin, and it's otherwise too close to tell if one is within that margin. Signs are counted likewise. A percentage is null where the mean size is within the margin. Agreement between methods doesn't show that they're right.", "quantities": [{"quantity": "the top above the reactants, in eV", "methods_and_checks": ["Plane-wave PAW DFT. rev-vdW-DF2 made the structures and vibrations, from starts that learned potentials proposed, and r²SCAN+rVV10, optB88-vdW and RPBE are single points on those structures. optB88-vdW is close kin to rev-vdW-DF2, so their agreement shows little. RPBE has no dispersion, so it binds large fragments too weakly, to the slab and to each other. A star marks what is adsorbed. Energies are electronic, with no zero-point energy unless they say so. PET-MAD ran with D3 dispersion. A covered cell keeps its whole layer, and no barrier to getting through that is counted. Against 15 barriers of small molecules on Ru, Rh, Ir and NiAl, derived from measurements (three are those of functionals that match molecular beams, one of them RPBE), the mean absolute error was 0.41 eV (46% of the mean size) in rev-vdW-DF2, 0.50 (55%) in r²SCAN+rVV10, 0.35 (39%) in optB88-vdW and 0.16 (18%) in RPBE. On average rev-vdW-DF2 put the 7 from the gas 0.56 eV (77%) too low, the 5 splittings on the surface 0.29 eV (31%) too low and the 3 recombinations 0.28 eV (22%) too high. In rev-vdW-DF2, 29 differences between them of over 0.2 eV (0.87 on average) were 58% off, and 86% had the right sign. So rev-vdW-DF2 missed our pass mark (0.2 eV and 25%, with differences under 50% off and 85% right in sign). RPBE met it. Trends between faces are barely tested. No measured case had a halogen, a precursor or a large ligand, or was on Mo or a silicide. That check is of clean faces. Among spectators only two values were checked, water's binding among O on Ru and CO's barrier to burning among O on Rh (with 0.44 of a layer, against the measured 0.5), and the mean absolute error was 0.18 eV (20% of the mean size) in rev-vdW-DF2, 0.33 (37%) in r²SCAN+rVV10, 0.18 (21%) in optB88-vdW and 0.27 (30%) in RPBE. These are too few for a pass."], "members": [{"member": "none", "rev-vdW-DF2": 1.96, "r²SCAN+rVV10": 2.06, "optB88-vdW": 2.05, "RPBE": 2.16}, {"member": "F*, 18 in the cell, or 14.5 a nm²", "note": "Its own record lists doubts. ", "rev-vdW-DF2": 3.28, "r²SCAN+rVV10": 3.66, "optB88-vdW": 3.37, "RPBE": 3.52}], "agreement": {"margin": 0.05, "all methods but RPBE": {"on_each_member's_sign": {"agree": 2, "disagree": 0}, "on_each_pair's_order": {"agree": 1, "disagree": 0}}, "all methods": {"on_each_member's_sign": {"agree": 2, "disagree": 0}, "on_each_pair's_order": {"agree": 1, "disagree": 0}}, "r²SCAN+rVV10 against rev-vdW-DF2": {"on_each_member's_sign": {"agree": 2, "disagree": 0}, "on_each_pair's_order": {"agree": 1, "disagree": 0}, "mean_difference": 0.24, "mean_absolute_difference_as_percent_of_the_mean_size": 9.2, "mean_absolute_difference_in_changes_between_members_as_percent_of_their_mean_size": 21.2}, "optB88-vdW against rev-vdW-DF2": {"on_each_member's_sign": {"agree": 2, "disagree": 0}, "on_each_pair's_order": {"agree": 1, "disagree": 0}, "mean_difference": 0.09, "mean_absolute_difference_as_percent_of_the_mean_size": 3.4, "mean_absolute_difference_in_changes_between_members_as_percent_of_their_mean_size": 0.0}, "RPBE against rev-vdW-DF2": {"on_each_member's_sign": {"agree": 2, "disagree": 0}, "on_each_pair's_order": {"agree": 1, "disagree": 0}, "mean_difference": 0.22, "mean_absolute_difference_as_percent_of_the_mean_size": 8.4, "mean_absolute_difference_in_changes_between_members_as_percent_of_their_mean_size": 3.0}}}]}